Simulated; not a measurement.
{"material": "amorphous Mg₁O₀.₆₁N₀.₂₆ on Si", "family": "amorphous insulators on silicon, germanium and other cubic channels", "design": {"channel": "Si", "host": "Mg", "guest": null, "share": 0.5, "nitrogen": 0.3}, "what": "one periodic stack of amorphous Mg₁O₀.₆₁N₀.₂₆ and Si(001), with two interfaces", "formula": "Mg83N26O60Si88", "method": "A stack is periodic, with two abrupt interfaces on Si(001), and has no native oxide, interlayer, hydrogen or fixed charge. The insulator has just enough extra anions to take the electrons of the faces' cut bonds. The insulator was melted and quenched between the faces by the learned potential PET-MAD, with every mass set to 25 u, under restraints that keep the channel whole, its back bonds free of anions, the anions apart and the film unpolarised. Then r²SCAN relaxed it for up to about eight steps at one k-point, with the channel's inner planes held, and lined up the two sides by the potentials at their atoms. The insulator's edges are medians over 6 cells of the glass alone, which PET-MAD quenched and r²SCAN relaxed. They are from PBE0 with 1/ε∞ of exact exchange, in one snapshot of PET-MAD's zero-point and 300 K vibrations. The channel's edges are HSE06's at r²SCAN's lattice, with the valence edge raised as spin–orbit coupling raises r²SCAN's. The code is our DFT code, but for the channel's lattice and spin–orbit shift and the glass's ε∞, which are VASP's.", "check_against_measurements": {"summary": "This method failed its check, against internal photoemission from one group on 12 channels and photoemission from seven groups on silicon. Between channels, a change in the insulator's conduction edge over the channel's valence edge was 0.68 eV off (root mean square), where 0.5 was allowed and predicting no change gives 0.70. A change of insulator was 0.69 eV off for electrons, against 0.64, and 0.87 for holes, against 0.92. Without silica, both were about twice as far off as predicting no change. Against internal photoemission, the conduction edges of insulators other than silica lay 0.5 eV too low on silicon, on average, and 0.5 eV too high on germanium. Barriers for holes were 0.7 eV too high on average, and Al₂O₃'s and HfO₂'s on silicon 0.9 to 2.3 eV too high. Nine of the alloy channels weren't compared, SiGe among them. The channel's gap, which the barrier for electrons subtracts, is unchecked, as are the density, the permittivity and the bonds.", "properties": {}}, "caveats": ["The potential feels no long-range field, and it sets where the ions near the interface end up, and so the interface's dipole. Melting eight pairs again in r²SCAN moved their mean barriers by up to 0.7 eV, and the standard errors leave that out.", "A stack has a gap if r²SCAN gives it over 0.3 eV at its one k-point. The others are averaged in, and the mean is unsound if they are the majority.", "By our own rule, a cell is partly crystallised if its cations' strongest Bragg peak is over half a perfect crystal's. Glassy ones have 0.15 to 0.4 of it, and some lie between.", "The hybrid's gaps of these glasses can miss those of real films by about 2 eV either way. Silica's is 9.9 eV against a measured 8.9 (Afanas'ev and Stesmans, 2000)."], "against_photoemission": "This very pair wasn't compared. In the check's MgO on Si, the insulator's conduction edge over the channel's valence edge is 0.80 eV below one group's measured value, and the barrier for holes is 0.31 eV above what follows from that group's gap of the insulator. Nitrogen moves the valence edge, and this design may miss by another amount.", "this_stack": {"electron_barrier_ev": null, "hole_barrier_ev": null, "r2scan_gap_at_one_k_point_ev": 0.026}, "mean_of_all_stacks": {"electron_barrier_ev": null, "hole_barrier_ev": null, "percent_with_a_gap": 40.0}, "partly_crystallised": false, "strongest_bragg_peak_of_the_cations": 0.348, "mean_atom_of_the_channel_faces": {"bonds_to_insulator_anions": 1.875, "bonds_to_insulator_cations": 0.125, "bonds_along_the_face": 0.125, "share_with_under_four_bonds": 0.0}, "largest_force_left_ev_angstrom": 0.273, "quench_ps": 13.8, "structure_from_learned_potential": {"lattice_angstrom": [[10.88, 0.0, 0.0], [0.0, 10.88, 0.0], [0.0, 0.0, 32.927]], "sites_fractional": [["Si", 0.0068, 0.0093, 0.4189], ["Si", 0.2028, 0.2238, 0.4161], ["Si", 0.975, 0.4861, 0.4134], ["Si", 0.3002, 0.7757, 0.4182], ["Si", 0.463, 0.9488, 0.414], ["Si", 0.7796, 0.2777, 0.4163], ["Si", 0.5053, 0.509, 0.4032], ["Si", 0.7218, 0.7076, 0.413], ["Si", 0.114, 0.3711, 0.3713], ["Si", 0.3671, 0.1184, 0.3776], ["Si", 0.1302, 0.8726, 0.3773], ["Si", 0.3713, 0.6338, 0.3675], ["Si", 0.6271, 0.3631, 0.3704], ["Si", 0.8792, 0.1256, 0.3736], ["Si", 0.6211, 0.8666, 0.3731], ["Si", 0.873, 0.6231, 0.3696], ["Si", 0.9958, 0.2472, 0.3293], ["Si", 0.2471, 0.9978, 0.3326], ["Si", 0.0039, 0.7534, 0.3322], ["Si", 0.2447, 0.4976, 0.3308], ["Si", 0.4931, 0.2408, 0.3322], ["Si", 0.7491, 0.0, 0.3328], ["Si", 0.5021, 0.7504, 0.328], ["Si", 0.7474, 0.4961, 0.3297], ["Si", 0.125, 0.125, 0.2891], ["Si", 0.375, 0.375, 0.2891], ["Si", 0.125, 0.625, 0.2891], ["Si", 0.375, 0.875, 0.2891], ["Si", 0.625, 0.125, 0.2891], ["Si", 0.875, 0.375, 0.2891], ["Si", 0.625, 0.625, 0.2891], ["Si", 0.875, 0.875, 0.2891], ["Si", 0.0, 0.0, 0.2478], ["Si", 0.25, 0.25, 0.2478], ["Si", 0.0, 0.5, 0.2478], ["Si", 0.25, 0.75, 0.2478], ["Si", 0.5, 0.0, 0.2478], ["Si", 0.75, 0.25, 0.2478], ["Si", 0.5, 0.5, 0.2478], ["Si", 0.75, 0.75, 0.2478], ["Si", 0.125, 0.375, 0.2065], ["Si", 0.375, 0.125, 0.2065], ["Si", 0.125, 0.875, 0.2065], ["Si", 0.375, 0.625, 0.2065], ["Si", 0.625, 0.375, 0.2065], ["Si", 0.875, 0.125, 0.2065], ["Si", 0.625, 0.875, 0.2065], ["Si", 0.875, 0.625, 0.2065], ["Si", 0.0, 0.25, 0.1652], ["Si", 0.25, 0.0, 0.1652], ["Si", 0.0, 0.75, 0.1652], ["Si", 0.25, 0.5, 0.1652], ["Si", 0.5, 0.25, 0.1652], ["Si", 0.75, 0.0, 0.1652], ["Si", 0.5, 0.75, 0.1652], ["Si", 0.75, 0.5, 0.1652], ["Si", 0.125, 0.125, 0.1239], ["Si", 0.375, 0.375, 0.1239], ["Si", 0.125, 0.625, 0.1239], ["Si", 0.375, 0.875, 0.1239], ["Si", 0.625, 0.125, 0.1239], ["Si", 0.875, 0.375, 0.1239], ["Si", 0.625, 0.625, 0.1239], ["Si", 0.875, 0.875, 0.1239], ["Si", 0.9992, 0.002, 0.0792], ["Si", 0.2513, 0.2499, 0.0809], ["Si", 0.0006, 0.5002, 0.0837], ["Si", 0.2421, 0.7575, 0.082], ["Si", 0.4996, 0.0017, 0.0824], ["Si", 0.7567, 0.2429, 0.0814], ["Si", 0.5025, 0.4984, 0.0827], ["Si", 0.7485, 0.7522, 0.0814], ["Si", 0.1246, 0.3796, 0.0413], ["Si", 0.3808, 0.1272, 0.0385], ["Si", 0.1178, 0.8771, 0.0345], ["Si", 0.3766, 0.6322, 0.045], ["Si", 0.6264, 0.3667, 0.0424], ["Si", 0.8863, 0.1313, 0.0347], ["Si", 0.6287, 0.8851, 0.0396], ["Si", 0.8751, 0.6216, 0.0417], ["Si", 0.9955, 0.2889, 0.9915], ["Si", 0.2723, 0.9876, 0.9969], ["Si", 0.0156, 0.7126, 0.9958], ["Si", 0.2382, 0.5256, 0.0043], ["Si", 0.5326, 0.2267, 0.9959], ["Si", 0.7424, 0.0191, 0.9939], ["Si", 0.4717, 0.7777, 0.003], ["Si", 0.7684, 0.4729, 0.0028], ["O", 0.6819, 0.5399, 0.9671], ["O", 0.8193, 0.5009, 0.5278], ["Mg", 0.122, 0.5417, 0.8374], ["N", 0.7586, 0.7507, 0.573], ["O", 0.5568, 0.0113, 0.7974], ["Mg", 0.5607, 0.8753, 0.6478], ["Mg", 0.23, 0.4995, 0.6862], ["Mg", 0.906, 0.6423, 0.5514], ["N", 0.9834, 0.1706, 0.6338], ["Mg", 0.2948, 0.9235, 0.9056], ["Mg", 0.3234, 0.3093, 0.5082], ["Mg", 0.6733, 0.4012, 0.678], ["O", 0.0894, 0.7218, 0.8366], ["O", 0.639, 0.7666, 0.7484], ["N", 0.5215, 0.3299, 0.8331], ["N", 0.0406, 0.0397, 0.7882], ["N", 0.7567, 0.4531, 0.7367], ["Mg", 0.9595, 0.9641, 0.7393], ["Mg", 0.7734, 0.1719, 0.5269], ["N", 0.6452, 0.1363, 0.9764], ["Mg", 0.7044, 0.7446, 0.9605], ["Mg", 0.0994, 0.8295, 0.5661], ["Mg", 0.9681, 0.7472, 0.4602], ["Mg", 0.2872, 0.5289, 0.9011], ["N", 0.8416, 0.4693, 0.6429], ["O", 0.3013, 0.2239, 0.7829], ["O", 0.5904, 0.5343, 0.5967], ["Mg", 0.3793, 0.3236, 0.7271], ["Mg", 0.2426, 0.5051, 0.4544], ["Mg", 0.92, 0.462, 0.7005], ["N", 0.1941, 0.2417, 0.5466], ["Mg", 0.7499, 0.5147, 0.4751], ["O", 0.3087, 0.4775, 0.9627], ["Mg", 0.7901, 0.6313, 0.7605], ["N", 0.4827, 0.4637, 0.6857], ["Mg", 0.4911, 0.5293, 0.8386], ["Mg", 0.0993, 0.2003, 0.4936], ["Mg", 0.2591, 0.7806, 0.8294], ["O", 0.2445, 0.0431, 0.9513], ["N", 0.723, 0.988, 0.5196], ["N", 0.2723, 0.9636, 0.844], ["Mg", 0.3569, 0.8115, 0.5096], ["N", 0.7704, 0.9315, 0.9513], ["O", 0.2937, 0.7261, 0.8964], ["Mg", 0.0855, 0.9923, 0.6354], ["N", 0.0808, 0.2549, 0.95], ["N", 0.4315, 0.7537, 0.6197], ["O", 0.9107, 0.7625, 0.744], ["O", 0.9966, 0.9735, 0.5723], ["O", 0.71, 0.2065, 0.4551], ["Mg", 0.6151, 0.0247, 0.9251], ["O", 0.4697, 0.2103, 0.5087], ["Mg", 0.7008, 0.9343, 0.5807], ["O", 0.2748, 0.2543, 0.6816], ["Mg", 0.3064, 0.3367, 0.8307], ["O", 0.4668, 0.2963, 0.9557], ["O", 0.2518, 0.4502, 0.7424], ["O", 0.7184, 0.2644, 0.5735], ["Mg", 0.62, 0.1386, 0.7034], ["Mg", 0.8379, 0.2919, 0.623], ["Mg", 0.0417, 0.156, 0.5746], ["O", 0.697, 0.1558, 0.8931], ["Mg", 0.7323, 0.014, 0.4579], ["Mg", 0.8461, 0.0641, 0.667], ["Mg", 0.3254, 0.1294, 0.5698], ["N", 0.8051, 0.4081, 0.8873], ["O", 0.9981, 0.3048, 0.724], ["Mg", 0.5962, 0.1732, 0.608], ["O", 0.7775, 0.7074, 0.4605], ["O", 0.4995, 0.0063, 0.6904], ["O", 0.3665, 0.9745, 0.5338], ["Mg", 0.8824, 0.8333, 0.9123], ["N", 0.0562, 0.3706, 0.8226], ["O", 0.6571, 0.7005, 0.6707], ["Mg", 0.3761, 0.9017, 0.5891], ["N", 0.2853, 0.7011, 0.4626], ["Mg", 0.7768, 0.8361, 0.7018], ["Mg", 0.4931, 0.5158, 0.963], ["O", 0.2253, 0.3135, 0.4562], ["Mg", 0.4848, 0.1813, 0.7933], ["Mg", 0.1282, 0.3381, 0.765], ["Mg", 0.7573, 0.0273, 0.7956], ["O", 0.1373, 0.6256, 0.9878], ["O", 0.2564, 0.0159, 0.6167], ["O", 0.5447, 0.719, 0.8452], ["N", 0.0616, 0.7412, 0.6203], ["O", 0.2851, 0.3274, 0.8911], ["O", 0.5979, 0.4539, 0.4997], ["Mg", 0.5134, 0.7312, 0.7881], ["Mg", 0.0345, 0.7434, 0.6874], ["O", 0.7458, 0.9325, 0.6398], ["Mg", 0.5203, 0.039, 0.5135], ["N", 0.8398, 0.9053, 0.8432], ["Mg", 0.4784, 0.7422, 0.9014], ["Mg", 0.8965, 0.8417, 0.6192], ["N", 0.1055, 0.1185, 0.4365], ["O", 0.5138, 0.5524, 0.7766], ["Mg", 0.938, 0.5067, 0.9276], ["Mg", 0.6896, 0.7886, 0.5123], ["O", 0.0609, 0.8988, 0.9073], ["Mg", 0.8817, 0.4604, 0.8334], ["Mg", 0.2543, 0.679, 0.6098], ["Mg", 0.0909, 0.2369, 0.6779], ["O", 0.0007, 0.135, 0.8766], ["N", 0.9148, 0.9354, 0.4522], ["N", 0.9724, 0.9181, 0.6787], ["Mg", 0.8362, 0.0562, 0.8784], ["N", 0.0577, 0.5253, 0.5632], ["Mg", 0.4714, 0.3267, 0.8945], ["Mg", 0.9801, 0.1924, 0.8193], ["Mg", 0.0148, 0.5521, 0.6252], ["O", 0.3696, 0.8756, 0.9858], ["O", 0.5418, 0.2507, 0.7423], ["O", 0.6157, 0.6006, 0.4222], ["N", 0.8576, 0.4025, 0.4339], ["N", 0.8745, 0.3857, 0.9762], ["Mg", 0.3864, 0.3613, 0.6424], ["O", 0.0053, 0.7621, 0.5174], ["O", 0.2683, 0.4932, 0.6255], ["Mg", 0.6989, 0.281, 0.8509], ["Mg", 0.2054, 0.4189, 0.5714], ["Mg", 0.9557, 0.395, 0.5369], ["Mg", 0.4596, 0.9547, 0.8436], ["Mg", 0.27, 0.2875, 0.9503], ["O", 0.7423, 0.705, 0.9048], ["Mg", 0.4911, 0.597, 0.643], ["Mg", 0.5525, 0.6958, 0.5741], ["O", 0.6989, 0.2226, 0.6587], ["Mg", 0.7723, 0.276, 0.933], ["Mg", 0.0632, 0.9633, 0.8485], ["O", 0.0655, 0.5637, 0.6863], ["Mg", 0.7377, 0.6129, 0.6236], ["O", 0.3406, 0.7487, 0.778], ["O", 0.0529, 0.5678, 0.4472], ["O", 0.4266, 0.2185, 0.6128], ["Mg", 0.3643, 0.1004, 0.6565], ["Mg", 0.5806, 0.6036, 0.7184], ["O", 0.828, 0.6285, 0.8177], ["Mg", 0.5565, 0.3067, 0.471], ["O", 0.4973, 0.5163, 0.9016], ["Mg", 0.8344, 0.259, 0.7483], ["Mg", 0.1099, 0.7198, 0.9018], ["Mg", 0.6852, 0.5369, 0.9048], ["O", 0.5412, 0.9987, 0.5962], ["Mg", 0.2218, 0.0625, 0.7945], ["Mg", 0.6055, 0.3975, 0.771], ["O", 0.0963, 0.5278, 0.8976], ["Mg", 0.0842, 0.3167, 0.8874], ["O", 0.3039, 0.524, 0.8332], ["O", 0.2531, 0.7521, 0.5542], ["Mg", 0.9417, 0.7732, 0.8064], ["O", 0.9569, 0.7006, 0.9492], ["Mg", 0.1631, 0.6287, 0.5222], ["Mg", 0.5741, 0.9393, 0.742], ["Mg", 0.9145, 0.9342, 0.5191], ["O", 0.2961, 0.4908, 0.5148], ["O", 0.9446, 0.2174, 0.5239], ["O", 0.4289, 0.4516, 0.4414], ["O", 0.484, 0.9283, 0.9013], ["Mg", 0.3304, 0.5726, 0.7741], ["O", 0.5198, 0.7097, 0.961], ["O", 0.5203, 0.725, 0.5164], ["Mg", 0.7252, 0.7532, 0.8488], ["N", 0.7631, 0.0339, 0.7306], ["Mg", 0.6686, 0.4328, 0.5553], ["Mg", 0.4566, 0.567, 0.4946], ["O", 0.5443, 0.9783, 0.4549], ["O", 0.8005, 0.2126, 0.8064], ["Mg", 0.0769, 0.0741, 0.9288]]}, "structure_after_r2scan": {"lattice_angstrom": [[10.88, 0.0, 0.0], [0.0, 10.88, 0.0], [0.0, 0.0, 32.927]], "sites_fractional": [["Si", 0.0068, 0.0152, 0.4204], ["Si", 0.2041, 0.2288, 0.4165], ["Si", 0.9768, 0.4905, 0.4154], ["Si", 0.2998, 0.7799, 0.4192], ["Si", 0.4629, 0.9508, 0.4136], ["Si", 0.7807, 0.2822, 0.4184], ["Si", 0.5058, 0.5151, 0.4041], ["Si", 0.721, 0.7136, 0.4138], ["Si", 0.1145, 0.3748, 0.3723], ["Si", 0.3679, 0.1222, 0.3789], ["Si", 0.1296, 0.8748, 0.378], ["Si", 0.3697, 0.6364, 0.3679], ["Si", 0.6273, 0.3665, 0.3718], ["Si", 0.8775, 0.1296, 0.3743], ["Si", 0.6203, 0.8695, 0.3729], ["Si", 0.8739, 0.6262, 0.3711], ["Si", 0.9968, 0.2493, 0.33], ["Si", 0.2482, 0.9997, 0.3331], ["Si", 0.0044, 0.7547, 0.3324], ["Si", 0.2457, 0.4984, 0.331], ["Si", 0.4945, 0.2425, 0.3327], ["Si", 0.7499, 0.0012, 0.3328], ["Si", 0.5024, 0.7505, 0.3281], ["Si", 0.749, 0.4979, 0.3305], ["Si", 0.125, 0.125, 0.2891], ["Si", 0.375, 0.375, 0.2891], ["Si", 0.125, 0.625, 0.2891], ["Si", 0.375, 0.875, 0.2891], ["Si", 0.625, 0.125, 0.2891], ["Si", 0.875, 0.375, 0.2891], ["Si", 0.625, 0.625, 0.2891], ["Si", 0.875, 0.875, 0.2891], ["Si", 0.0, 0.0, 0.2478], ["Si", 0.25, 0.25, 0.2478], ["Si", 0.0, 0.5, 0.2478], ["Si", 0.25, 0.75, 0.2478], ["Si", 0.5, 0.0, 0.2478], ["Si", 0.75, 0.25, 0.2478], ["Si", 0.5, 0.5, 0.2478], ["Si", 0.75, 0.75, 0.2478], ["Si", 0.125, 0.375, 0.2065], ["Si", 0.375, 0.125, 0.2065], ["Si", 0.125, 0.875, 0.2065], ["Si", 0.375, 0.625, 0.2065], ["Si", 0.625, 0.375, 0.2065], ["Si", 0.875, 0.125, 0.2065], ["Si", 0.625, 0.875, 0.2065], ["Si", 0.875, 0.625, 0.2065], ["Si", 0.0, 0.25, 0.1652], ["Si", 0.25, 0.0, 0.1652], ["Si", 0.0, 0.75, 0.1652], ["Si", 0.25, 0.5, 0.1652], ["Si", 0.5, 0.25, 0.1652], ["Si", 0.75, 0.0, 0.1652], ["Si", 0.5, 0.75, 0.1652], ["Si", 0.75, 0.5, 0.1652], ["Si", 0.125, 0.125, 0.1239], ["Si", 0.375, 0.375, 0.1239], ["Si", 0.125, 0.625, 0.1239], ["Si", 0.375, 0.875, 0.1239], ["Si", 0.625, 0.125, 0.1239], ["Si", 0.875, 0.375, 0.1239], ["Si", 0.625, 0.625, 0.1239], ["Si", 0.875, 0.875, 0.1239], ["Si", 0.9997, 0.0034, 0.0794], ["Si", 0.252, 0.2476, 0.0818], ["Si", 0.9999, 0.5002, 0.0828], ["Si", 0.2468, 0.7551, 0.0824], ["Si", 0.4987, 0.001, 0.0833], ["Si", 0.757, 0.2426, 0.0811], ["Si", 0.507, 0.4954, 0.0825], ["Si", 0.7501, 0.7491, 0.0821], ["Si", 0.1276, 0.3757, 0.042], ["Si", 0.382, 0.1277, 0.0395], ["Si", 0.1253, 0.8795, 0.0365], ["Si", 0.3842, 0.631, 0.0453], ["Si", 0.6275, 0.3639, 0.0403], ["Si", 0.8852, 0.1309, 0.0341], ["Si", 0.6267, 0.8803, 0.0426], ["Si", 0.874, 0.6233, 0.0398], ["Si", 0.9981, 0.2914, 0.9915], ["Si", 0.2793, 0.9865, 0.9976], ["Si", 0.0293, 0.7172, 0.9989], ["Si", 0.2454, 0.5209, 0.0068], ["Si", 0.531, 0.2181, 0.9946], ["Si", 0.7366, 0.0085, 0.9979], ["Si", 0.4784, 0.7762, 0.0023], ["Si", 0.7703, 0.4706, 0.0004], ["O", 0.6832, 0.5301, 0.9636], ["O", 0.8243, 0.5088, 0.5293], ["Mg", 0.1225, 0.5674, 0.8346], ["N", 0.7548, 0.7596, 0.5754], ["O", 0.5578, 0.0221, 0.7925], ["Mg", 0.5696, 0.8614, 0.6506], ["Mg", 0.2301, 0.4973, 0.6868], ["Mg", 0.9035, 0.653, 0.553], ["N", 0.9846, 0.1821, 0.6334], ["Mg", 0.3301, 0.9351, 0.9082], ["Mg", 0.3233, 0.3168, 0.5078], ["Mg", 0.6719, 0.3907, 0.682], ["O", 0.1173, 0.753, 0.8348], ["O", 0.6584, 0.7721, 0.753], ["N", 0.5411, 0.3245, 0.8351], ["N", 0.0691, 0.0266, 0.7871], ["N", 0.7704, 0.4634, 0.7411], ["Mg", 0.9818, 0.9705, 0.7357], ["Mg", 0.7713, 0.1853, 0.5248], ["N", 0.6326, 0.1135, 0.9787], ["Mg", 0.7192, 0.7284, 0.9616], ["Mg", 0.0967, 0.8366, 0.5663], ["Mg", 0.9668, 0.7559, 0.4609], ["Mg", 0.2928, 0.5328, 0.9], ["N", 0.8367, 0.4695, 0.6457], ["O", 0.3115, 0.2397, 0.7814], ["O", 0.591, 0.5368, 0.5967], ["Mg", 0.395, 0.3516, 0.7287], ["Mg", 0.2431, 0.5115, 0.4543], ["Mg", 0.9196, 0.4577, 0.702], ["N", 0.194, 0.2523, 0.5475], ["Mg", 0.7536, 0.5224, 0.4759], ["O", 0.3091, 0.4754, 0.9637], ["Mg", 0.8173, 0.6427, 0.7603], ["N", 0.4941, 0.4672, 0.6865], ["Mg", 0.4981, 0.5113, 0.8402], ["Mg", 0.0989, 0.2095, 0.493], ["Mg", 0.2905, 0.7977, 0.8335], ["O", 0.2529, 0.0455, 0.952], ["N", 0.7186, 0.9983, 0.5216], ["N", 0.2974, 0.9842, 0.8467], ["Mg", 0.3605, 0.8205, 0.5093], ["N", 0.7723, 0.9123, 0.9584], ["O", 0.313, 0.7418, 0.8961], ["Mg", 0.0865, 0.0096, 0.632], ["N", 0.0742, 0.2555, 0.9477], ["N", 0.4335, 0.7525, 0.6214], ["O", 0.9291, 0.7766, 0.7417], ["O", 0.0029, 0.9854, 0.572], ["O", 0.7131, 0.2118, 0.458], ["Mg", 0.6495, 0.02, 0.9238], ["O", 0.4697, 0.2206, 0.5067], ["Mg", 0.6917, 0.9442, 0.5828], ["O", 0.2593, 0.3061, 0.6867], ["Mg", 0.2803, 0.3529, 0.8289], ["O", 0.463, 0.2856, 0.9547], ["O", 0.2636, 0.4841, 0.7454], ["O", 0.7168, 0.2688, 0.5742], ["Mg", 0.6274, 0.1199, 0.7079], ["Mg", 0.8338, 0.297, 0.6229], ["Mg", 0.038, 0.1703, 0.5735], ["O", 0.7401, 0.1524, 0.8951], ["Mg", 0.7338, 0.0188, 0.4583], ["Mg", 0.8502, 0.0736, 0.6655], ["Mg", 0.3226, 0.133, 0.5704], ["N", 0.8249, 0.4147, 0.8815], ["O", 0.0022, 0.3032, 0.7262], ["Mg", 0.598, 0.1814, 0.6096], ["O", 0.7767, 0.7158, 0.4617], ["O", 0.5012, 0.9869, 0.6962], ["O", 0.378, 0.9821, 0.5354], ["Mg", 0.8999, 0.8486, 0.9199], ["N", 0.0805, 0.3782, 0.8199], ["O", 0.6762, 0.7169, 0.6743], ["Mg", 0.3763, 0.8972, 0.5884], ["N", 0.2841, 0.7075, 0.4647], ["Mg", 0.7749, 0.8528, 0.7052], ["Mg", 0.4971, 0.5033, 0.9626], ["O", 0.2235, 0.3197, 0.457], ["Mg", 0.4917, 0.1955, 0.792], ["Mg", 0.143, 0.3573, 0.7596], ["Mg", 0.7493, 0.0054, 0.7892], ["O", 0.1444, 0.6225, 0.9941], ["O", 0.2601, 0.0142, 0.6165], ["O", 0.6004, 0.6689, 0.8544], ["N", 0.0529, 0.7415, 0.6201], ["O", 0.2816, 0.3347, 0.89], ["O", 0.6019, 0.4607, 0.5002], ["Mg", 0.5675, 0.7134, 0.7985], ["Mg", 0.0295, 0.7415, 0.6877], ["O", 0.7476, 0.9432, 0.6413], ["Mg", 0.5204, 0.0515, 0.5096], ["N", 0.8336, 0.9031, 0.8372], ["Mg", 0.4959, 0.7392, 0.9011], ["Mg", 0.8888, 0.847, 0.6198], ["N", 0.1076, 0.1229, 0.4372], ["O", 0.5255, 0.5499, 0.7791], ["Mg", 0.934, 0.5472, 0.92], ["Mg", 0.6879, 0.7988, 0.5132], ["O", 0.0656, 0.9119, 0.9052], ["Mg", 0.8985, 0.4529, 0.8251], ["Mg", 0.2521, 0.6834, 0.6095], ["Mg", 0.0907, 0.2506, 0.6769], ["O", 0.027, 0.1417, 0.8708], ["N", 0.9161, 0.9454, 0.4552], ["N", 0.985, 0.9198, 0.6738], ["Mg", 0.8597, 0.0699, 0.8608], ["N", 0.0644, 0.5393, 0.5664], ["Mg", 0.4672, 0.3197, 0.8937], ["Mg", 0.0132, 0.1931, 0.8129], ["Mg", 0.0052, 0.5501, 0.6269], ["O", 0.376, 0.8744, 0.9843], ["O", 0.5572, 0.2593, 0.7415], ["O", 0.6144, 0.6071, 0.4238], ["N", 0.8609, 0.4048, 0.4363], ["N", 0.8821, 0.3905, 0.9758], ["Mg", 0.3838, 0.3568, 0.6459], ["O", 0.0037, 0.7695, 0.5187], ["O", 0.2891, 0.5041, 0.6255], ["Mg", 0.7164, 0.2776, 0.8517], ["Mg", 0.2161, 0.4315, 0.5713], ["Mg", 0.9658, 0.4093, 0.5357], ["Mg", 0.4811, 0.9808, 0.8435], ["Mg", 0.2667, 0.2913, 0.9495], ["O", 0.7983, 0.6828, 0.9089], ["Mg", 0.4684, 0.5804, 0.6386], ["Mg", 0.5575, 0.6989, 0.5751], ["O", 0.6987, 0.2173, 0.6607], ["Mg", 0.8298, 0.2828, 0.9258], ["Mg", 0.1013, 0.9688, 0.8483], ["O", 0.0644, 0.561, 0.6863], ["Mg", 0.7319, 0.614, 0.6274], ["O", 0.4031, 0.7786, 0.7854], ["O", 0.052, 0.5711, 0.4505], ["O", 0.4255, 0.2181, 0.6158], ["Mg", 0.4018, 0.0655, 0.6495], ["Mg", 0.5989, 0.6071, 0.7169], ["O", 0.8829, 0.6315, 0.8156], ["Mg", 0.5562, 0.3184, 0.4692], ["O", 0.4928, 0.5054, 0.9028], ["Mg", 0.8461, 0.2306, 0.7483], ["Mg", 0.1269, 0.7385, 0.9016], ["Mg", 0.6873, 0.5348, 0.8992], ["O", 0.5331, 0.0019, 0.6068], ["Mg", 0.2462, 0.0712, 0.7932], ["Mg", 0.6244, 0.4012, 0.7726], ["O", 0.1036, 0.5507, 0.8949], ["Mg", 0.0839, 0.3274, 0.885], ["O", 0.313, 0.5413, 0.8337], ["O", 0.2539, 0.7653, 0.5553], ["Mg", 0.9679, 0.8022, 0.8029], ["O", 0.9925, 0.7205, 0.9508], ["Mg", 0.1664, 0.6415, 0.5207], ["Mg", 0.5073, 0.8989, 0.7491], ["Mg", 0.9126, 0.9443, 0.5202], ["O", 0.2975, 0.4982, 0.5162], ["O", 0.9443, 0.2319, 0.524], ["O", 0.4293, 0.4595, 0.4429], ["O", 0.516, 0.924, 0.8979], ["Mg", 0.3525, 0.5993, 0.7762], ["O", 0.5316, 0.709, 0.9607], ["O", 0.5206, 0.7312, 0.518], ["Mg", 0.7757, 0.7341, 0.8525], ["N", 0.7972, 0.0486, 0.729], ["Mg", 0.6718, 0.4387, 0.5554], ["Mg", 0.459, 0.5732, 0.4953], ["O", 0.5463, 0.9797, 0.4546], ["O", 0.8251, 0.1943, 0.8094], ["Mg", 0.0896, 0.0812, 0.9252]]}, "definitions": "The barrier for holes is the channel's valence edge less the insulator's, and that for electrons is the insulator's conduction edge less the channel's. By our own rule, the glass's valence edge passes over one filled level for every 20 anions, which in oxides usually puts it 0.2 to 0.7 eV under the highest, and with nitrogen can put it further. Its conduction edge passes over up to as many empty levels that are spread over fewer than ten atoms.", "notes_on_the_results": {"why_null": "Most of this design's stacks have no gap, so charge can cross their interfaces and pin the line-up. The mean barriers are left null, as are those of each stack with no gap."}, "run_times": ["r²SCAN and HSE06 on the channel's crystal in our DFT code (8 atoms): 26 s on 16 vCPUs (Intel Xeon).", "melt, quench and vibrations of the glass with PET-MAD, 6 runs (140 atoms): 3,152 to 3,461 s each on 4 vCPUs (AMD EPYC).", "r²SCAN relaxation of the glass in our DFT code, 6 runs (140 atoms): 93 to 361 s each on 16 vCPUs (AMD EPYC).", "levels of the glass in our DFT code, once with HSE06 and twice with dielectric-dependent PBE0, 6 runs (140 atoms): 344 to 725 s each on 16 vCPUs (AMD EPYC, Intel Xeon).", "melt and quench of the insulator on the channel with PET-MAD, 10 runs (257 atoms): 597 to 1,260 s each on 16 vCPUs (AMD EPYC, Intel Xeon).", "r²SCAN relaxation of the stack in our DFT code, 10 runs (257 atoms): 114 to 288 s each on 16 vCPUs (AMD EPYC, Intel Xeon)."]}